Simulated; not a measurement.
{"formula": "ScTi2In", "space_group": "Cmcm", "property": "electric field gradients and quadrupole couplings", "method": {"name": "r²SCAN", "program": "dft", "known_error": "In our tests on 74 crystals, none a known magnet or with a U, 83 quadrupole couplings lay typically 10% from the measured ones, but small ones can be far off, and in four salts with nearly degenerate d orbitals Fe's Mössbauer splittings were mostly 1.6 to 3 times too large."}, "notes": ["The gradients are for atoms at rest. Vzz is the tensor's principal value of largest size. A coupling is the size of eQVzz/h, for the isotope's tabulated quadrupole moment Q (Stone, IAEA, INDC(NDS)-0833, 2021).", "Spin–orbit coupling is left out, which can move the gradients at and beside In. In our tests it moved some heavy elements' by next to nothing, and Bi's in Bi₂Se₃ by over half.", "The gradients are those of the magnetic state, whose order, uneven filling of the orbitals or slight distortion can give a site a gradient or an asymmetry that the structure's symmetry forbids. Where it makes a site's atoms differ, the largest is given. An NQR line leaves out the hyperfine field of that order, which would split it.", "The remaining notes are on the crystal's structure and ground state.", "r²SCAN can give a metal moments that are too large, or that the real one lacks, and can choose the wrong order."], "caution": "Some of these results are doubtful; see the notes after them.", "structure": {"cell": {"a": 5.963, "b": 11.061, "c": 4.911}, "sites": [["Sc", "4c", 0, 0.1832, 0.25], ["Ti", "8g", 0.2572, 0.4328, 0.25], ["In", "4c", 0, 0.6649, 0.25]], "relaxed_in": "r²SCAN", "starting_structure": "a calculated one from the Open Quantum Materials Database"}, "values": {"sites": {"Sc": {"Vzz_1e21_V_per_m2": -0.92, "asymmetry": 0.47, "isotope": "45Sc", "quadrupole_coupling_size_MHz": 4.88, "highest_NQR_line_MHz": 1.02}, "Ti": {"Vzz_1e21_V_per_m2": 0.87, "asymmetry": 0.57, "isotope": "49Ti", "quadrupole_coupling_size_MHz": 5.2, "highest_NQR_line_MHz": 1.08}, "In": {"Vzz_1e21_V_per_m2": -1.89, "asymmetry": 0.72, "Vzz_axis": "along a (towards a neighbouring Sc)", "isotope": "115In", "quadrupole_coupling_size_MHz": 35.4, "highest_NQR_line_MHz": 5.64}}}, "ground_state": {"method": "r²SCAN", "program": "dft", "energy_above_hull_meV_per_atom": 33, "magnetic_order": "ferromagnetic"}, "notes_on_the_results": {"notes": ["By Löwdin's projections, In's p orbital along the axis of Vzz holds 1.02 electrons, and the two across it 1.03 each on average. These counts move charge from anions to cations, so they compare only between sites with like neighbours, and to about 0.03 electron. In our tests an imbalance of under 0.2 electron followed the gradient poorly.", "At Sc and Ti, a coarser mesh of k-points may change the gradient by up to a quarter, or by 0.04 × 10²¹ V/m² where it is small.", "The remaining notes are on the crystal's structure and ground state.", "The search of magnetic orders also led to another form, with space group P2_1/m and 20.17 Å³ per atom, which is 6 meV per atom lower, and which the energy above the hull doesn't count."]}, "run_times": {"this_property": ["r²SCAN single point with electric field gradients, 2 runs (8 atoms, spin-polarised): 38 s (1,152 k-points) and 74 s (2,400 k-points) on 16 vCPUs.", "r²SCAN single point (8 atoms, 600 k-points, spin-polarised): 38 s on 16 vCPUs (AMD EPYC).", "Together these used 40 vCPU-minutes."]}}